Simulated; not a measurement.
{"formula": "K2ZrSnTe4", "space_group": "P2/m", "property": "orbital make-up of the electronic states", "method": {"name": "r²SCAN+rVV10, with Löwdin's projections of the states", "program": "our DFT code", "known_error": "In our tests on 61 crystals, our DFT code and VASP agreed within 0.05 eV on a centre and 1 point on a share nine times in ten, but another choice of orbitals often changes a share by 10 to 60% of itself, and typically moves a centre by 0.1 eV, or by 0.3 for an early metal's d and 0.7 for a metal's p."}, "notes": ["Our DFT code projects the states on free atoms' orbitals, made orthogonal by Löwdin's method, and our own script averages over energy, so counts and shares are approximate.", "A shell's centre is the mean energy of the middle 80% of its filled states, over all its element's atoms, and its marks are the means around their 10% and 90% points. Its count includes its share of the bonds, so a formally empty shell has one too.", "Energies are from the Fermi level, and states are counted down to −17 eV. A shell may have gaps between its marks, so its centre is a mean and needn't be a level. Weight in a distant band can pull a mark far out, and the centre too.", "Densities of states are of both spins, and are converged to about 5%, except beside narrow peaks and in dips. Those at the Fermi level are averaged over about 0.1 eV, so beside a steep edge they take in its tail.", "The empty d shell of K isn't projected on, though those of Ca, Sr and Ba are. So the other atoms' figures take in part of that weight, and can read up to about a fifth higher than they would beside one of those three.", "The rest of the states lies in shells that aren't named, such as most elements' outer s, or in no orbital, as between the atoms. Most metals' empty p shells aren't projected on, so their neighbours' counts and shares take in part of that weight.", "These states are calculated without spin–orbit coupling, which would split Sn 5p and Te 5p."], "caution": "The crystal's structure or ground state is in some doubt; see the notes after the results.", "values": {"filled_shells": {"K 3p": {"electrons_per_atom": 6.0, "centre_eV": -14.84, "lower_mark_eV": -15.1, "upper_mark_eV": -14.6}, "Zr 4d": {"electrons_per_atom": 2.7, "centre_eV": -2.96, "lower_mark_eV": null, "upper_mark_eV": -1.1}, "Sn 5s": {"electrons_per_atom": 1.9, "centre_eV": -6.06, "lower_mark_eV": -9.6, "upper_mark_eV": -0.7}, "Sn 5p": {"electrons_per_atom": 1.9, "centre_eV": null, "lower_mark_eV": null, "upper_mark_eV": -2.0}, "Te 5s": {"electrons_per_atom": 1.8, "centre_eV": -11.26, "lower_mark_eV": -11.9, "upper_mark_eV": -9.5}, "Te 5p": {"electrons_per_atom": 4.7, "centre_eV": -2.73, "lower_mark_eV": -4.4, "upper_mark_eV": -1.3}}, "states_at_the_fermi_level_per_eV_per_atom": 0.046, "mean_states_per_eV_per_atom_in_ranges_from_the_fermi_level": {"−1.5 to 0 eV": 0.3, "−0.3 to 0 eV": 0.049, "0 to 0.3 eV": 0.12, "0 to 1.5 eV": 0.48}, "shares_at_the_fermi_level_percent": {"Zr 4d": 57, "Te 5p": 25, "Sn 5s": 8, "Te 5s": 1, "Sn 5p": 1, "the rest": 9}, "states_at_the_fermi_level_per_eV_per_atom_of_its_element": {"Zr 4d": 0.21, "Sn 5s": 0.029, "Sn 5p": 0.002, "Te 5s": 0.001, "Te 5p": 0.023}}, "structure": {"cell": {"a": 7.79, "b": 4.358, "c": 8.331, "beta": 106.6}, "sites": [["K", "1a", 0, 0, 0], ["K", "1e", 0.5, 0.5, 0], ["Zr", "1f", 0, 0.5, 0.5], ["Sn", "1g", 0.5, 0, 0.5], ["Te", "2m", 0.2198, 0, 0.7009], ["Te", "2n", 0.2444, 0.5, 0.2938]], "relaxed_in": "r²SCAN+rVV10", "starting_structure": "a calculated one from the Alexandria database"}, "ground_state": {"method": "r²SCAN+rVV10", "program": "our DFT code", "energy_above_hull_meV_per_atom": 0, "magnetic_order": "none"}, "notes_on_the_results": {"notes": ["Part of Sn 5p lies far down, among the s bands, which pull its lower mark down to −11.2 eV, and can pull its centre too, which comes out at −4.31 eV, so neither is given as a value.", "Part of Zr 4d lies far down, among the s bands, which pull its lower mark down to −7.3 eV, so that isn't given as a value.", "Within 1.5 eV of the Fermi level the density of states, per eV and atom and averaged over about 0.1 eV, is highest (0.94) at +1.15 eV. It stays above half of that from +0.58 to +1.38 eV. Within 1.5 eV of the Fermi level it is lowest (0.031) at −0.05 eV.", "The remaining notes are on the crystal's structure and ground state.", "The ground state's bands, in r²SCAN+rVV10, touch or overlap only slightly, and that functional can close a real gap."]}, "run_times": {"this_property": ["Our DFT code, r²SCAN+rVV10 single point with density of states (8 atoms, 200 k-points, 1,215-point k-mesh for the density of states): 50 s on 16 vCPUs (Intel Xeon)."]}}